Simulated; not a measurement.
{"formula": "CsAsS", "space_group": "C2/m", "property": "electric field gradients and quadrupole couplings", "method": {"name": "r²SCAN+rVV10", "program": "dft", "known_error": "In our tests on 74 crystals, 83 quadrupole couplings of various elements lay typically 10% from the measured ones, and within 25% four times in five, though small ones can be far off."}, "notes": ["The gradients are for atoms at rest. Vzz is the tensor's principal value of largest size. A coupling is the size of eQVzz/h, for the isotope's tabulated quadrupole moment Q (Stone, IAEA, INDC(NDS)-0833, 2021)."], "caution": "The crystal's structure or ground state is in some doubt; see the notes after the results.", "values": {"sites": {"Cs": {"Vzz_1e21_V_per_m2": -9.71, "asymmetry": 0.67, "isotope": "133Cs", "quadrupole_coupling_size_MHz": 0.805, "highest_NQR_line_MHz": 0.164}, "As": {"Vzz_1e21_V_per_m2": -15.6, "asymmetry": 0.27, "Vzz_axis": "at 62° to its shortest bond (to S)", "isotope": "75As", "quadrupole_coupling_size_MHz": 118, "highest_NQR_line_MHz": 59.5}, "S": {"Vzz_1e21_V_per_m2": 19.2, "asymmetry": 0.08, "isotope": "33S", "quadrupole_coupling_size_MHz": 32.2, "highest_NQR_line_MHz": 16.1}}}, "structure": {"cell": {"a": 12.781, "b": 3.975, "c": 7.939, "beta": 105.29}, "sites": [["Cs", "4i", 0.0851, 0, 0.3101], ["As", "4i", 0.3174, 0, 0.0361], ["S", "4i", 0.3601, 0, 0.3206]], "relaxed_in": "r²SCAN+rVV10", "starting_structure": "a calculated one from the Alexandria database"}, "ground_state": {"method": "r²SCAN+rVV10", "program": "dft", "energy_above_hull_meV_per_atom": 50, "magnetic_order": "none"}, "notes_on_the_results": {"notes": ["By Löwdin's projections, As's p orbital along the axis of Vzz holds 1.23 electrons, and the two across it 0.94 each on average. These counts move charge from anions to cations, so they compare only between sites with like neighbours, and to about 0.03 electron. In our tests such counts followed large changes of a gradient, but not always those of about 10%.", "The remaining notes are on the crystal's structure and ground state.", "At its size, the gap in r²SCAN+rVV10 is typically 20 to 40% too narrow, by our tests, and can be under half the real one."]}, "run_times": {"this_property": ["r²SCAN+rVV10 single point with electric field gradients (6 atoms, 225 k-points): 21 s on 4 vCPUs (Intel Xeon).", "r²SCAN+rVV10 single point (6 atoms, 225 k-points): 25 s on 4 vCPUs (Intel Xeon).", "Together these used 3.1 vCPU-minutes."]}}